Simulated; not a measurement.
{"title": "On bare rutile SnO₂(110), one Sn atom takes 4 SCH₃", "sort": "removal by an acid", "process": "A model of a step in thermal atomic layer etching. Materials and reagents are varied systematically, so this pair needn't be a known or workable etch.", "surface": "bare rutile SnO₂(110). The reacting atom is one of the top Sn atoms, chosen for its low coordination. It starts with 5 O as neighbours.", "notation": "Each energy is that of its equation's right side less the left, so it's negative where energy is released. What isn't in square brackets is a gas.", "series": [{"series": "On oxides, a metal atom takes 4 SCH₃", "what_changes": "the surface", "here": "bare rutile SnO₂(110)"}, {"series": "On the (110) face of a rutile dioxide, a metal atom takes 4 SCH₃", "what_changes": "the compound", "here": "SnO₂"}, {"series": "On bare rutile SnO₂(110), one Sn atom takes 4 of an anionic ligand", "what_changes": "the ligand", "here": "SCH₃"}, {"series": "On bare rutile SnO₂(110), one Sn atom takes one SCH₃ after another", "what_changes": "their number", "here": 4}, {"series": "On oxides, a metal atom takes as many SCH₃ as its valence", "what_changes": "the surface", "here": "bare rutile SnO₂(110)"}], "method": {"slab": "The slab was cut from the bulk crystal, with 4 trilayers, of which the lowest 2 are held. Its back is bare and relaxed. For this record DFT relaxed all but the 72 held atoms of the slab's 144 (Sn₄₈O₉₆), in a periodic cell of 11.71 by 11.71 Å at 70° (1.29 nm²) that is 32.5 Å high.", "dft": "Plane-wave PAW DFT in our DFT code, with a cutoff of 570 eV (around which the plane waves fade out), the Γ point alone, Gaussian smearing of 0.02 eV and a dipole correction. Each gas is one molecule in a box, at the same cutoff. Structures were converged on r²SCAN+rVV10's own forces, to 0.03 eV/Å unless a doubt says otherwise, by our optimiser, in which a learned potential only chooses the next point. Each energy is then a single point with a search for lower electronic states, magnetic ones included. The values in HSE06-D3(BJ), rev-vdW-DF2, RPBE and ωB97M-V are such single points on r²SCAN+rVV10's structures, and not those methods' own minima or saddles. RPBE has no dispersion term, so can put a state that dispersion binds, as it does a large adsorbed molecule, far too high.", "search": "Each changed surface was searched with the potential PET-MAD-S 1.6, learned from r²SCAN without spin, with D3(BJ) added, in 528 to 672 relaxations from random starts, short hot dynamics, ligands placed anew, hops of anions and hops of protons. Only forms in which every ligand is whole and bonded to the reacting atom, and no other metal atom has moved by over 1.6 Å, were counted. Those counts include a deeper search, from new starts and with more moves of anions, for the surface with 3 SCH₃ on its Sn atom and 3 H on its O atoms and the surface without its Sn atom and with 4 H in its place. More starts were then made from these states' forms and their relatives' (with other ligands, or more or fewer, on this slab or a like one), and most were first relaxed and ranked with a second learned potential. Such a start led DFT to the given form of [the surface with 3 SCH₃ on its Sn atom and 3 H on its O atoms]. This record's counts and times leave out that ranking, and the starts that weren't kept. Molecules' shapes and spins were searched with the learned potential OrbMol-v2. DFT relaxed the lowest one or few of each, and its own lowest is given. A lower form may exist.", "crystal": "The bulk crystal is SnO₂ in the space group P4_2/mnm, relaxed in r²SCAN+rVV10, with a 4×4×6 mesh of k-points."}, "known_errors": ["This sort missed our check against whether acetylacetone etches oxide powders continuously, a little or not at all, which tests only an order. Over 9 cases, the energy of an atom's whole removal from one flat face in r²SCAN+rVV10 put 7 of 20 like pairs (35%) in the measured order, where the mark was 75% and chance gives 50%. So these energies alone don't tell which oxides an acid etches. No other acid was tested. Split afterwards, 4 of 6 pairs of one valence were right, but only 3 of the other 14. The likely reason is that these energies lack the entropy of the gas that is used up, and so favour a metal that takes more ligands.", "A search with twice the effort and another seed led DFT to a form of one of the changed surfaces over 0.1 eV lower in 11 of 46 repeated cases (by up to 1.33 eV). Those repeats were made without any deeper search. On halides, slabs with 1.5 to 2.1 times the atoms changed 12 cases' energies by 0.076 eV on average (2.1% of their mean size), and by at most 0.22. VASP, on the same structures and where it found the same total moments, changed 26 cases' energies by 0.035 eV on average (1.3% of their mean size), and by at most 0.18. A finer k-mesh changed 24 cases' energies by 0.007 eV on average (0.2% of their mean size), and by at most 0.08.", "With two or more ligands on the atom, one search alone can miss a far lower form. ", "Molecules and crystals passed our check of the changes between like cases, against measured or tabulated enthalpies, which include the vibrations that these energies lack. r²SCAN+rVV10's mean errors, with their shares of the enthalpies' mean size, were 0.17 eV (5%) for 19 sublimations of halides, 0.10 eV (9%) for 13 gaseous dimers and adducts, 0.31 eV (33%) for 9 gas reactions that each exchange two to four F for Cl (half of it from InF₃ alone) and 0.33 eV (35%) for 4 reactions that form gaseous acetylacetonates. In the first two groups its values mostly lie above the enthalpies. On r²SCAN+rVV10's structures the four shares were 4, 8, 50 and 52% in HSE06-D3(BJ); 11, 10, 39 and 46% in rev-vdW-DF2; 43, 42, 41 and 53% in RPBE; 4, 5, 35 and 24% in ωB97M-V.", "Energies are electronic ones, extrapolated to no smearing, with no zero-point, thermal or entropy terms and no spin–orbit coupling. They hold for this slab and coverage, and the slab's size wasn't varied for this case.", "These are differences between minima. No barrier was calculated, nor any decomposition of the ligands, and each gas is the one written molecule, though some would condense or form larger ones."], "doubts": ["Binding on this face changes with the number of layers. On the bare slab, split water is bound about 0.1 eV (6%) more weakly than with five or six."], "values": [{"quantity": "energy of the whole removal from this site", "definition": "[the starting surface] + 4 CH₃SH → [the surface without its Sn atom and with 4 H in its place] + Sn(SCH₃)₄", "eV": {"r²SCAN+rVV10": -2.19, "HSE06-D3(BJ)": -2.33, "rev-vdW-DF2": -2.16, "RPBE": -1.89, "ωB97M-V": -2.18}, "agreement": "The 4 methods with dispersion agree on the sign, and span 0.17 eV, or 8% of r²SCAN+rVV10's value. RPBE, without dispersion, has the same sign as r²SCAN+rVV10."}, {"quantity": "energy of the whole removal from the bulk crystal", "definition": "[one Sn atom's share of the bulk crystal] + 4 CH₃SH → Sn(SCH₃)₄ + 2 H₂O", "eV": {"r²SCAN+rVV10": 0.31, "HSE06-D3(BJ)": -0.06, "rev-vdW-DF2": -0.13, "RPBE": -0.72, "ωB97M-V": 0.34}, "agreement": "The 4 methods with dispersion disagree on the sign, and span 0.47 eV, or 152% of r²SCAN+rVV10's value. RPBE, without dispersion, has the opposite sign to r²SCAN+rVV10."}], "notes": ["DFT gave no minimum for the Sn atom with 4 SCH₃ on it. As it relaxed the proposed forms, a ligand was no longer bonded to the reacting atom. So the values that need it aren't given.", "In the search for the surface with 3 SCH₃ on its Sn atom and 3 H on its O atoms, the learned potential met a form 1.09 eV below the given one, in which a ligand broke up or bonded to another atom than a metal's, and which DFT didn't calculate. That form was passed over, so the state may be metastable.", "With 3 SCH₃, the Sn atom has moved 5.7 Å from its site, and is already partly removed."], "states": {"about": "All of these are r²SCAN+rVV10's, unless a key names another method. An atom's number is its place in the cell, and a bonded neighbour is any atom within about 1.3 times the sum of the covalent radii. A slab's gap and edges are those of the whole thin slab at its k-points, surface states and underside included, so they aren't the material's own. Where a molecule has no bound empty level, its LUMO is a state of its box. The dipole is the whole cell's, and is positive where its positive end is on top. Numbers differ from state to state. Positions are those of the reacting atom, its ligands and their bonded neighbours, or of the atoms around a vacancy, with the vacuum along +z.", "each": [{"state": "the starting surface", "formula": "Sn₄₈O₉₆", "bonded_neighbours_Å": {"Sn116": "O104 1.98, O127 2.05, O128 2.05, O134 2.05, O133 2.05"}, "bonds_that_tie_it_to_the_surface_Å": {"Sn116": [1.98, 2.05, 2.05, 2.05, 2.05]}, "bader_charges_e": {"Sn116": 2.53}, "gap_eV": {"r²SCAN+rVV10": 1.44, "HSE06-D3(BJ)": 2.43}, "band_edges_from_the_vacuum_eV": {"r²SCAN+rVV10": {"highest_filled": -7.84, "lowest_empty": -6.4}, "HSE06-D3(BJ)": {"highest_filled": -8.65, "lowest_empty": -6.22}}, "dipole_e_Å": -0.02, "positions_Å": "O104 12.41 4.58 15.33; Sn116 12.40 4.58 17.31; O127 10.38 4.69 17.60; O128 13.00 6.52 17.60; O133 11.81 2.64 17.60; O134 14.43 4.48 17.60"}, {"state": "the surface with 3 SCH₃ on its Sn atom and 3 H on its O atoms", "formula": "Sn₄₈C₃H₁₂S₃O₉₆", "other_starts_relaxed_by_dft_lie_higher_by_eV": [0.68, 0.68, 0.74, 0.74], "bonded_neighbours_Å": {"Sn116": "O141 2.13, O140 2.15, O131 2.35, S153 2.39, S158 2.55, S148 2.56", "H145": "O143 0.96", "H146": "O133 0.97", "H147": "O104 0.98"}, "bonds_that_tie_it_to_the_surface_Å": {"Sn116": [2.13, 2.15, 2.35]}, "ligands'_bonds_to_metal_atoms_Å": ["SCH₃: S148–Sn116 2.56, S148–Sn119 2.60", "SCH₃: S153–Sn116 2.39", "SCH₃: S158–Sn116 2.55, S158–Sn120 2.60"], "rise_from_its_starting_place_Å": 2.58, "bader_charges_e": {"Sn116": 2.01, "S148": -0.44, "S153": -0.42, "S158": -0.42, "sum over the ligands": -1.0}, "gap_eV": {"r²SCAN+rVV10": 1.01, "HSE06-D3(BJ)": 1.78}, "dipole_e_Å": 0.83}, {"state": "CH₃SH", "formula": "CH₄S", "bonded_neighbours_Å": {"H1": "S2 1.34"}, "bader_charges_e": {"H1": -0.06, "S2": 0.02}}, {"state": "the surface without its Sn atom and with 4 H in its place", "formula": "Sn₄₇H₄O₉₆", "other_starts_relaxed_by_dft_lie_higher_by_eV": [0.1, 0.11, 0.22], "bonded_neighbours_Å": {"H144": "O143 0.96", "H145": "O104 0.98", "H146": "O126 0.97", "H147": "O139 0.97", "O104": "H145 0.98, Sn86 2.09, Sn85 2.10", "O133": "Sn116 1.96, Sn121 1.98", "O132": "Sn115 1.95, Sn120 2.00", "O126": "H146 0.97, Sn115 2.05, Sn123 2.11", "O127": "Sn116 1.94, Sn124 1.98"}, "gap_eV": {"r²SCAN+rVV10": 1.37, "HSE06-D3(BJ)": 2.39}, "dipole_e_Å": 0.41, "positions_Å": "O104 12.41 4.61 15.38; O126 10.22 4.64 17.74; O127 13.12 6.73 17.90; O132 11.77 2.57 17.58; O133 14.47 4.43 17.42; O139 14.33 1.84 18.91; O143 12.99 9.35 18.96; H144 13.34 8.80 19.67; H145 12.82 4.18 16.16; H146 11.17 4.74 17.91; H147 13.92 2.44 19.55"}, {"state": "Sn(SCH₃)₄", "formula": "SnC₄H₁₂S₄", "other_starts_relaxed_by_dft_lie_higher_by_eV": [0.07], "bonded_neighbours_Å": {"Sn1": "S12 2.40, S7 2.40, S17 2.41, S2 2.41"}, "bader_charges_e": {"Sn1": 1.56, "S2": -0.45, "S7": -0.43, "S12": -0.43, "S17": -0.43}, "homo_lumo_gap_eV": {"r²SCAN+rVV10": 3.73, "HSE06-D3(BJ)": 4.55}, "positions_Å": "Sn1 9.75 9.00 9.28; S2 10.54 10.79 7.86; C3 12.30 10.29 7.83; H4 12.42 9.31 7.38; H5 12.73 10.30 8.83; H6 12.81 11.03 7.21; S7 10.21 6.87 8.27; C8 9.13 7.07 6.80; H9 9.21 6.14 6.24; H10 8.09 7.22 7.11; H11 9.46 7.90 6.18; S12 10.93 9.00 11.36; C13 10.43 10.66 11.93; H14 10.89 10.80 12.90; H15 10.78 11.43 11.25; H16 9.34 10.72 12.03; S17 7.40 9.41 9.53; C18 7.19 10.89 8.48; H19 6.13 11.13 8.51; H20 7.48 10.69 7.45; H21 7.76 11.73 8.86"}, {"state": "H₂O", "formula": "H₂O", "bonded_neighbours_Å": {"H1": "O2 0.96"}, "bader_charges_e": {"H1": 0.57, "O2": -1.14}}]}, "run_times": ["r²SCAN+rVV10 relaxation in our DFT code, with the learned potential PET-MAD choosing the steps, 17 runs (144 to 168 atoms): 51 to 453 s each on 16 vCPUs (AMD EPYC, AMD EPYC 9755, AMD EPYC 9R45, Intel Xeon).", "r²SCAN+rVV10 single point in our DFT code, with a search for lower electronic states, 17 runs (144 to 168 atoms): 75 to 259 s each on 16 vCPUs (AMD EPYC, AMD EPYC 9755, Intel Xeon, Intel Xeon 6975P-C).", "search for low forms with the learned potential PET-MAD and D3(BJ), 12 runs (147 to 168 atoms): 1,362 to 4,954 s each on 16 vCPUs (AMD EPYC, Intel Xeon).", "search for low forms with the learned potential PET-MAD and D3(BJ) (144 atoms): 1,638 s on 32 vCPUs (Intel Xeon).", "rev-vdW-DF2 single point in our DFT code, with a search for lower electronic states, 4 runs (144 to 162 atoms): 55 to 243 s each on 16 vCPUs (AMD EPYC, AMD EPYC 9755, Intel Xeon Platinum 8488C).", "RPBE single point in our DFT code, with a search for lower electronic states, 4 runs (144 to 162 atoms): 52 to 123 s each on 16 vCPUs (AMD EPYC, AMD EPYC 9755, Intel Xeon).", "HSE06-D3(BJ) single point in our DFT code, with a search for lower electronic states, 2 runs (144 to 147 atoms): 14 to 17 s each on one H200.", "ωB97M-V single point in our DFT code, with a search for lower electronic states (144 atoms): 31 s on one H200.", "HSE06-D3(BJ) single point in our DFT code, with a search for lower electronic states (162 atoms): 21 s on one H100.", "search for a molecule's low forms with the learned potential OrbMol-v2, 3 runs (3 to 21 atoms): 8 to 102 s each on 8 vCPUs (AMD EPYC).", "r²SCAN+rVV10 relaxation of a molecule in our DFT code, with the learned potential OrbMol-v2 choosing the steps, 4 runs (3 to 21 atoms): 14 to 67 s each on 16 vCPUs (AMD EPYC).", "r²SCAN+rVV10 single point of a molecule in our DFT code, with a search for lower electronic states, 2 runs (3 to 6 atoms): 32 to 41 s each on 8 vCPUs (AMD EPYC).", "rev-vdW-DF2 single point of a molecule in our DFT code, with a search for lower electronic states, 2 runs (3 to 6 atoms): 18 to 25 s each on 8 vCPUs (AMD EPYC).", "RPBE single point of a molecule in our DFT code, with a search for lower electronic states, 2 runs (3 to 6 atoms): 11 to 13 s each on 8 vCPUs (AMD EPYC).", "HSE06-D3(BJ) single point of a molecule in our DFT code, with a search for lower electronic states, 2 runs (3 to 6 atoms): 20 to 25 s each on 8 vCPUs (AMD EPYC).", "ωB97M-V single point of a molecule in our DFT code, with a search for lower electronic states, 2 runs (3 to 6 atoms): 66 to 85 s each on 8 vCPUs (AMD EPYC).", "r²SCAN+rVV10 single point of a molecule in our DFT code, with a search for lower electronic states, 2 runs (21 atoms): 51 to 167 s each on 16 vCPUs (AMD EPYC, Intel Xeon).", "rev-vdW-DF2 single point of a molecule in our DFT code, with a search for lower electronic states (21 atoms): 34 s on 16 vCPUs (AMD EPYC).", "RPBE single point of a molecule in our DFT code, with a search for lower electronic states (21 atoms): 25 s on 16 vCPUs (Intel Xeon).", "HSE06-D3(BJ) single point of a molecule in our DFT code, with a search for lower electronic states (21 atoms): 12 s on one H100.", "ωB97M-V single point of a molecule in our DFT code, with a search for lower electronic states (21 atoms): 25 s on one H100.", "HSE06-D3(BJ) single point in our DFT code, with a search for lower electronic states (147 atoms): 492 s on 16 vCPUs (AMD EPYC).", "ωB97M-V single point in our DFT code, with a search for lower electronic states (147 atoms): 3,228 s on 16 vCPUs (AMD EPYC 9755).", "r²SCAN+rVV10 single point of the bulk crystal in our DFT code, with a search for lower electronic states (6 atoms): 5 s on 16 vCPUs (Intel Xeon).", "rev-vdW-DF2 single point of the bulk crystal in our DFT code, with a search for lower electronic states (6 atoms): 6 s on 16 vCPUs (AMD EPYC).", "RPBE single point of the bulk crystal in our DFT code, with a search for lower electronic states (6 atoms): 6 s on 16 vCPUs (AMD EPYC).", "HSE06-D3(BJ) single point of the bulk crystal in our DFT code, with a search for lower electronic states (6 atoms): 55 s on 16 vCPUs (Intel Xeon).", "ωB97M-V single point of the bulk crystal in our DFT code, with a search for lower electronic states (6 atoms): 87 s on 16 vCPUs (AMD EPYC)."]}